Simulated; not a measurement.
{"formula": "Mn5Ge3Br16", "space_group": "Cm", "property": "magnetic ground state among collinear orders", "method": {"name": "r²SCAN+U+rVV10 (U = 1.7 eV on Mn)", "program": "dft", "known_error": "On oxides and halides with a U in our tests, it told rightly whether a magnet has a net moment or is an antiferromagnet in 158 of 184, missed measured ordered moments by 0.3 μB on average, and gave an order to 10 of 11 that really have none. Its competing phases and elements may have used any of our builds. Put on one zero, their energies agreed within 0.13 meV per atom in nine of ten, but about one magnetic run in fifty ended in another state."}, "notes": ["The moments are spins alone, and a site's is that within a sphere whose radius is about 0.4 of its atom's shortest bond.", "A label such as Mn1 counts that element's sites, in the structure's order.", "In our tests on five chlorides and bromides, the gap in r²SCAN with a U was up to 1.5 eV too narrow."], "caution": "Some of these results are doubtful; see the notes after them.", "structure": {"cell": {"a": 13.675, "b": 7.831, "c": 12.456, "beta": 90.31}, "sites": [["Mn", "2a", 0, 0, 0], ["Mn", "2a", 0.1632, 0, 0.2623], ["Mn", "2a", 0.4958, 0, 0.7588], ["Mn", "4b", 0.414, 0.2471, 0.4989], ["Ge", "2a", 0.6603, 0, 0.5004], ["Ge", "4b", 0.2464, 0.2475, 0.9998], ["Br", "2a", 0.1574, 0, 0.8723], ["Br", "2a", 0.3247, 0, 0.1337], ["Br", "2a", 0.3383, 0, 0.627], ["Br", "2a", 0.4912, 0, 0.3753], ["Br", "2a", 0.6634, 0, 0.8675], ["Br", "2a", 0.8364, 0, 0.6171], ["Br", "2a", 0.8395, 0, 0.1226], ["Br", "2a", 0.9961, 0, 0.3799], ["Br", "4b", 0.073, 0.2564, 0.6286], ["Br", "4b", 0.0823, 0.2377, 0.1312], ["Br", "4b", 0.251, 0.2477, 0.375], ["Br", "4b", 0.4175, 0.2529, 0.8768]], "relaxed_in": "r²SCAN+U+rVV10 (U = 1.7 eV on Mn)", "starting_structure": "a calculated one from the Alexandria database"}, "values": {"magnetic_order": "ferrimagnetic", "kind_of_order_is_decided_in_this_method": true, "net_moment_μB_per_formula_unit": 5.0, "magnetisation_T": 0.087, "site_moments_μB": {"Mn1": -4.55, "Mn2": -4.55, "Mn3": 4.54, "Mn4": 4.56, "Br3": 0.06, "Br4": 0.04, "Br6": 0.04, "Br9": 0.04, "Br10": -0.04}, "list_of_orders": [{"order": "the ground state's order (spins opposed in none of the Mn4–Mn4 pairs at 3.87 Å, none of the Mn3–Mn4 pairs at 3.93 Å, none of the Mn1–Mn2 pairs at 3.95 Å, all of the Mn2–Mn4 pairs at 4.91 Å, all at 4.93 Å and all of the Mn1–Mn3 pairs at 4.94 Å)", "energy_meV_per_magnetic_atom": -10.0}, {"order": "spins opposed in none of the Mn4–Mn4 pairs at 3.87 Å, none of the Mn3–Mn4 pairs at 3.93 Å, all of the Mn1–Mn2 pairs at 3.95 Å, all of the Mn2–Mn4 pairs at 4.91 Å, all at 4.93 Å and all of the Mn1–Mn3 pairs at 4.94 Å", "energy_meV_per_magnetic_atom": -9.3}, {"order": "spins opposed in none of the Mn4–Mn4 pairs at 3.87 Å, all of the Mn3–Mn4 pairs at 3.93 Å, none of the Mn1–Mn2 pairs at 3.95 Å, all of the Mn2–Mn4 pairs at 4.91 Å, all at 4.93 Å and all of the Mn1–Mn3 pairs at 4.94 Å", "energy_meV_per_magnetic_atom": -9.1}, {"order": "spins opposed in all of the Mn4–Mn4 pairs at 3.87 Å, half of the Mn3–Mn4 pairs at 3.93 Å, none of the Mn1–Mn2 pairs at 3.95 Å, half of the Mn2–Mn4 pairs at 4.91 Å, half at 4.93 Å and all of the Mn1–Mn3 pairs at 4.94 Å", "energy_meV_per_magnetic_atom": -5.9}, {"order": "parallel spins", "energy_meV_per_magnetic_atom": 0}]}, "ground_state": {"method": "r²SCAN+U+rVV10", "program": "dft", "energy_above_hull_meV_per_atom": 23}, "notes_on_the_results": {"notes": ["By their coarse meshes of k-points, the list's energies can be several meV off.", "Spins are parallel out to 3.96 Å, and opposed in all of the Mn2–Mn4 pairs at 4.91 Å and in all at 4.93 Å.", "This is the lowest state found from 37 collinear starts. The list's distances and energies, per Mn, are from rougher runs with fewer k-points, on the structure relaxed from parallel spins. With the full k-points, and relaxed only where that promised a gain, this state lies 9.9 meV per Mn below parallel spins. Relaxing this order promised next to no gain, so its structure is the one to which the parallel start relaxed. The list leaves out further states, from −8.4 up."]}}